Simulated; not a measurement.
{"formula": "Sc8IrAg2", "space_group": "C2/m", "property": "Mössbauer parameters", "of": {"nucleus": "193Ir"}, "method": {"name": "r²SCAN", "program": "dft", "known_error": "These runs use the DFT code's usual PAW data, as the ground state did."}, "notes": ["The hyperfine field rests on the calculated magnetic order, leaves out its orbital and dipolar parts, which can be as large, and isn't given as a value. It has hardly been tested at this nucleus, and may be several times off.", "Spin–orbit coupling is left out, which can move the gradients at and beside Ir. In our tests it moved some heavy elements' by next to nothing, and Bi's in Bi₂Se₃ by over half.", "The gradients are those of the magnetic state, whose order, uneven filling of the orbitals or slight distortion can give a site a gradient or an asymmetry that the structure's symmetry forbids."], "caution": "The crystal's structure or ground state is in some doubt; see the notes after the results.", "values": {"sites": {"Ir": {"isomer_shift_mm_per_s": 2.4, "quadrupole_splitting_mm_per_s": -2.57, "Vzz_1e21_V_per_m2": -16.7, "asymmetry": 0.05, "Vzz_axis": "along b", "contact_hyperfine_field_T": null}}}, "structure": {"cell": {"a": 16.027, "b": 4.864, "c": 6.421, "beta": 109.22}, "sites": [["Sc", "4i", 0.093, 0, 0.4358], ["Sc", "4i", 0.1616, 0, 0.9633], ["Sc", "4i", 0.305, 0, 0.7068], ["Sc", "4i", 0.4745, 0, 0.2113], ["Ir", "2a", 0, 0, 0], ["Ag", "4i", 0.3179, 0, 0.2978]], "relaxed_in": "r²SCAN", "starting_structure": "a calculated one from the Alexandria database"}, "ground_state": {"method": "r²SCAN", "program": "dft", "energy_above_hull_meV_per_atom": 12, "magnetic_order": "ferromagnetic", "kind_of_order_is_decided_in_this_method": false}, "notes_on_the_results": {"notes": ["The parameters are for atoms at rest. Velocities are for the γ ray of 73 keV. The splitting has the sign of eQVzz, for the ground level's tabulated quadrupole moment Q of +751 mb (Stone, IAEA, INDC(NDS)-0833, 2021).", "At Ir the calculation gives a contact hyperfine field of +5.0 T, counted as positive along the crystal's net spin moment.", "By Löwdin's projections in the DFT code, Ir's d orbitals hold 8.10 electrons, and dxy + dx²−y² − (dxz + dyz)/2 − dz² is −0.03, with z along the axis of Vzz. These counts move charge from anions to cations, so they compare only between sites with like neighbours, and to about 0.03 electron. A positive imbalance makes Vzz more positive, but uneven p orbitals, which aren't counted, often outweigh it.", "The isomer shift is against Ir metal, from the density at the nucleus by a straight line that is fitted to the measured shifts of 7 sites. So few sites make the known error itself unsure, and five of them are complex ions, which we calculated in salts of our own choice.", "The remaining notes are on the crystal's structure and ground state.", "The magnetic order is undecided, since the lowest states are too close to rank with confidence. DFT often gives a metal weak moments that the real one lacks, so this one's may not be real."]}, "run_times": {"this_property": ["r²SCAN single point with electric field gradients (11 atoms, 960 k-points, spin-polarised): 3.3 min on 16 vCPUs (Intel Xeon).", "r²SCAN single point with electric field gradients on a coarser k-mesh as a check (11 atoms, 384 k-points, spin-polarised): 59 s on 16 vCPUs (Intel Xeon).", "r²SCAN single point (11 atoms, 432 k-points, spin-polarised): 54 s on 16 vCPUs (AMD EPYC).", "Together these used 83 vCPU-minutes."]}}